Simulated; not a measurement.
{"formula": "BiScO4", "space_group": "Cmmm", "property": "point defect", "of": {"defect": "Mg on Sc's site"}, "method": {"name": "r²SCAN supercell at one k-point, searched from several starting structures in PBEsol, relaxed in VASP, given its energies by single points in our DFT code, corrected for its size, and set against HSE06's band edges", "program": "VASP 6.6.1 for the supercells' structures, with our DFT code for their energies, our DFT code for the band edges and the permittivity, and pydefect 0.10.1 for the correction", "known_error": "Twenty-four acceptors' levels were 0.26 eV from measured ones on average, and mostly too deep, and localised holes were up to 0.8 eV too deep; formation energies were 0.5 eV off for Schottky and Frenkel pairs, nearly all in halides, and a like calculation of neutral oxygen vacancies was 0.8 eV off. All those tests but the oxygen vacancies' had VASP's energies for the supercells, and not our DFT code's. The cells weren't relaxed again in our DFT code, which would usually change the energies only slightly. A capture's relaxation and emission peak are more sensitive to that."}, "notes": ["Charges from +1 to −1 were calculated, in a supercell of 72 atoms whose images lie 9.7 Å apart. There, at one mean-value k-point, away from Γ, VASP relaxed ten defect structures with PBEsol, and then, with r²SCAN, the best at each charge that the defect held. A relaxation stops, often at its first step in the second functional, once it is predicted to gain under 4 meV more in the first or 8 meV in the second, and that gain is counted. One that runs out of steps may have up to 50 meV left. The size correction (after Kumagai and Oba) uses a static permittivity of 16.5 to 17.6 by axis.", "Only the nearest neighbours are listed, so longer bonds may be left out."], "caution": "Some of these results are doubtful; see the notes after them.", "structure": {"cell": {"a": 6.735, "b": 6.992, "c": 3.282}, "sites": [["Bi", "2a", 0, 0, 0], ["Sc", "2c", 0.5, 0, 0.5], ["O", "4g", 0.3059, 0, 0], ["O", "4j", 0, 0.1952, 0.5]], "relaxed_in": "r²SCAN", "starting_structure": "a calculated one from the Alexandria database"}, "values": {"host_band_gap_eV": 1.75, "stable_charges": null, "transition_levels": [{"charges": "0/-1", "above_valence_band_eV": null, "below_conduction_band_eV": null}], "formation_energy_with_fermi_level_at_valence_band_top_eV": {"+1": null, "0": 1.64, "-1": 2.15}, "formation_energy_with_fermi_level_in_mid_gap_eV": 1.27, "growth_for_these_energies": {"chemical_potentials_from_elements_at_0_K_eV": {"Mg": -5.98, "Sc": -9.64}, "in_equilibrium_with": ["the phases into which the crystal would decompose, in its place", "solid BiO₂ from the Materials Project", "solid Sc₂O₃ from the Materials Project", "solid Bi₂Mg₄O₉ from Alexandria"]}, "unpaired_electrons": {"0": 1, "-1": 0}, "capture_of_a_carrier": {"charge_before": 0, "captures": "electron", "zero_phonon_line_eV": 1.24, "relaxation_energy_eV": 0.76, "mean_phonon_energy_meV": 49, "huang_rhys_factor": 15.5, "classical_barrier_to_nonradiative_capture_eV": 0.08, "emission_peak_if_radiative_eV": null, "emission_width_at_300_K_eV": null}}, "ground_state": {"method": "r²SCAN", "program": "our DFT code", "energy_above_hull_meV_per_atom": 22, "magnetic_order": "none"}, "notes_on_the_results": {"notes": ["Aligned by the mean electrostatic potential, HSE06's valence-band top lies 0.81 eV below r²SCAN's, and its conduction-band bottom 0.26 eV above r²SCAN's, whose gap is 0.67 eV with the supercell's settings. These values leave out spin–orbit coupling, which widens the ground state's gap by 0.04 eV. Unless it is said below, a deep level stays put while those edges move, so its depth changes by that edge's shift.", "The formation energies and levels are from single points in our DFT code with r²SCAN, at the same k-point, on the structures that VASP relaxed: the perfect cell's and the defect's at charges of +1, 0 and −1, and also as the trapped hole distorts it. The elements' energies are our DFT code's too, as the chemical potentials are. The structures, the spins, the orbitals that decide which states count and the relaxation that follows a capture are VASP's. So are r²SCAN's own gap and band edges above.", "At the level (0/−1) the hole is localised on a single O (one with 1 Bi, 1 Mg and 1 Sc neighbours). Its energy is taken from the orbital that it empties, in the distorted cell with that orbital filled, since r²SCAN would spread it out, and moves with the valence-band top from r²SCAN to HSE06. It isn't known whether the defect can turn positive, since no starting structure put a second hole into the first one's distortion.", "At a charge of −1, it has 6 O at 2.09 to 2.11 Å, where Sc had 6 O at 2.10 to 2.13 Å. At a charge of 0 the defect has the localised hole. 75% of its orbital is on one O. The O's bond to Bi, of 2.04 Å, lengthens by 0.10 Å, its bond to Sc, of 2.07 Å, lengthens by 0.16 Å, and its bond to Mg, of 2.09 Å, lengthens by 0.05 Å.", "By these energies the crystal can't form from O₂ at 1000 K and 1 bar (−1.10 eV for O), so, of the growths that its competing phases allow, the one that needs the least of that gas is taken, whether or not it is the best. These energies put the crystal 20 meV per atom above its competing phases of other formulas, which is within the functional's error, so it is taken as level with them, which narrows the chemical potentials' range or fixes them.", "At a charge of 0 the defect can capture an electron from the conduction-band bottom, which frees 1.24 eV. The atoms then move, by 2.3 amu^½ Å in mass-weighted distance, and give 0.76 eV to phonons, so the emission peaks at 0.48 eV. Of that relaxation, 0.25 eV is the correction for the cell's size, mostly for the ions' polarisation beyond it. The motion and its forces are only those within the cell. By the forces that set off that motion, the phonons' mean energy is 49 meV, and so the Huang–Rhys factor is 15. That makes the band 0.46 eV wide at half its height in the cold, and 0.53 eV at 300 K. The two states' parabolas cross 0.08 eV up, which is the classical barrier to capture without light. Any error in HSE06's gap passes into these energies. Stiff modes rule the phonons' mean energy, so the Huang–Rhys factor is a lower bound. By these energies so much of what the capture frees goes to phonons that it would hardly give light, so its peak and width are only for information. In our tests in GaN, this method's emission peaks were 0.15 to 0.9 eV too low.", "With two or more holes, this defect may have a lower structure than the search found, since two O atoms can then bond, and not every pair was tried. So the values that this is likeliest to change aren't given, and the others are for the structures that were found.", "The remaining notes are on the crystal's structure and ground state.", "At its size, the gap in r²SCAN is typically 20 to 40% too narrow, by our tests, and can be under half the real one."]}, "run_times": {"this_property": ["Our DFT code, r²SCAN single point, 6 runs: from 5 s (6 atoms, 128 k-points) to 63 s (72 atoms, 1 k-point, spin-polarised, charged cell) on 4 vCPUs, summing to 3.6 min.", "Our DFT code, HSE06 single point with band energies (6 atoms, 216 k-points, bands at 1 k-point): 31 s on 16 vCPUs (AMD EPYC).", "Our DFT code, r²SCAN single point with band energies, 2 runs (6 atoms, 216 k-points): 6 s (bands at 4 k-points) and 8 s (bands at 22 k-points) on 4 vCPUs.", "Our DFT code, r²SCAN DFPT Γ-point phonons, permittivity and Born charges with their ground state (6 atoms, 512 k-points, further k-points of its own for the field's response): 42 s on 16 vCPUs (AMD EPYC).", "pydefect, finite-size charge corrections, 14 runs: 2 to 4 s each on 4 vCPUs (AMD EPYC), summing to 32 s.", "Its runs, timed or not, include those on the perfect crystal, and any on an element, but not those behind its hull of competing phases."]}}